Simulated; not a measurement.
{"formula": "KCa4(BO3)3", "space_group": "Ama2", "property": "point defect", "of": {"defect": "F on O's site", "site": ["O", "4b", 0.25, 0.0342, 0.586]}, "method": {"name": "r²SCAN supercell at one k-point, searched from several starting structures in PBEsol, corrected for its size, and set against HSE06's band edges", "program": "VASP 6.6.1, with our DFT code for the band edges and the permittivity, and pydefect 0.10.1 for the correction"}, "notes": ["The remaining notes are on the crystal's structure and ground state.", "The gap in r²SCAN is typically 20 to 30% too narrow, by our tests."], "caution": "Some of these results are doubtful; see the notes after them.", "structure": {"cell": {"a": 10.602, "b": 11.477, "c": 6.508}, "sites": [["K", "4b", 0.25, 0.0812, 0.0005], ["Ca", "4a", 0, 0, 0.469], ["Ca", "4b", 0.25, 0.3468, 0.2413], ["Ca", "8c", 0.0288, 0.2866, 0.6102], ["B", "4a", 0, 0, 0.8963], ["B", "4b", 0.25, 0.1211, 0.4438], ["B", "4b", 0.25, 0.3267, 0.8184], ["O", "4a", 0, 0, 0.1063], ["O", "4b", 0.25, 0.0342, 0.586], ["O", "4b", 0.25, 0.3523, 0.6134], ["O", "8c", 0.0264, 0.3983, 0.2909], ["O", "8c", 0.1376, 0.1657, 0.3636], ["O", "8c", 0.1379, 0.3087, 0.924]], "relaxed_in": "r²SCAN", "starting_structure": "a measured one from the Crystallography Open Database"}, "values": {"host_band_gap_eV": 6.49, "stable_charges": [1, -1], "transition_levels": [{"charges": "+1/-1", "above_valence_band_eV": 5.06, "below_conduction_band_eV": 1.42}], "formation_energy_with_fermi_level_at_valence_band_top_eV": {"+1": -2.77, "0": 2.57, "-1": 7.36}, "formation_energy_with_fermi_level_in_mid_gap_eV": 0.47, "growth_for_these_energies": {"favours_the_defect": "most", "chemical_potentials_from_elements_at_0_K_eV": {"F": -5.14, "O": -4.5}, "in_equilibrium_with": ["solid CaB₆ from the Materials Project", "solid CaF₂ from the Materials Project", "solid KF from the Materials Project", "solid KBO₂ from the Materials Project"]}, "capture_of_a_carrier": {"charge_before": -1, "captures": "hole", "zero_phonon_line_eV": 4.79, "relaxation_energy_eV": 2.79, "mean_phonon_energy_meV": 79, "huang_rhys_factor": null, "classical_barrier_to_nonradiative_capture_eV": 0.36, "emission_peak_if_radiative_eV": 1.99, "emission_width_at_300_K_eV": 1.16}}, "ground_state": {"method": "r²SCAN", "program": "our DFT code", "energy_above_hull_meV_per_atom": 0, "magnetic_order": "none"}, "notes_on_the_results": {"notes": ["Charges from +1 to −1 were calculated, in a supercell of 102 atoms whose images lie 10.6 Å apart. There, at one mean-value k-point, away from Γ, VASP relaxed twelve defect structures with PBEsol, and then, with r²SCAN, the best at each charge that the defect held. A relaxation stops, often at its first step in the second functional, once it is predicted to gain under 4 meV more in the first or 8 meV in the second, and that gain is counted. One that runs out of steps may have up to 50 meV left. The size correction (after Kumagai and Oba) uses a static permittivity of 9 to 25 by axis. Of three sites it is on the one that is lowest at a charge of +1, by 0.45 and 0.63 eV in PBEsol. Its other charges were started only there, and on another site its levels may differ. Of the six sites that O has, only three were calculated.", "Aligned by the mean electrostatic potential, HSE06's valence-band top lies 0.81 eV below r²SCAN's, and its conduction-band bottom 0.26 eV above r²SCAN's, whose gap is 5.42 eV with the supercell's settings. Unless it is said below, a deep level stays put while those edges move, so its depth changes by that edge's shift.", "The level (+1/−1) takes more than one electron at once (negative U), and there the charge 0 lies 0.27 eV higher.", "At a charge of +1, it has 1 B at 1.45 Å, where O had 1 B at 1.36 Å. At a charge of −1, it has 1 B at 1.83 Å, 1 Ca at 2.32 Å and 1 K at 2.45 Å, where O had 1 B at 1.36 Å and 1 Ca at 2.38 Å, and lies 0.5 Å off the site, and 2 B atoms have moved 0.7 to 0.9 Å off their sites.", "At a charge of −1 the defect can capture a hole from the valence-band top, which frees 4.79 eV. The atoms then move, by 8.0 amu^½ Å in mass-weighted distance, and give 2.79 eV to phonons, so the emission peaks at 1.99 eV. Of that relaxation, 0.47 eV is the correction for the cell's size, mostly for the ions' polarisation beyond it. The motion and its forces are only those within the cell. By the forces that set off that motion, the phonons' mean energy is 79 meV, and so the Huang–Rhys factor is 35. That makes the band 1.11 eV wide at half its height in the cold, and 1.16 eV at 300 K. The two states' parabolas cross 0.36 eV up, which is the classical barrier to capture without light. Any error in HSE06's gap passes into these energies. This capture is at the level (0/−1), 4.79 eV above the valence-band top and 1.70 eV below the conduction-band bottom. That isn't among the levels above, since the state at a charge of 0 misses being stable by 0.27 eV where it comes nearest. In that state, with one unpaired electron and 47% of the atoms' spin on one B, it has 1 B at 1.56 Å and 1 Ca at 2.38 Å, where O had 1 B at 1.36 Å and 1 Ca at 2.38 Å, and lies 0.3 Å off the site. Stiff modes rule the phonons' mean energy, and far softer ones the atoms' motion, so that Huang–Rhys factor can't be trusted. The hole is taken from its band's edge, though by this method it first traps itself in this crystal, by 1.16 eV, which would lower the zero-phonon line by as much. In our tests in GaN, this method's emission peaks were 0.15 to 0.9 eV too low.", "F₂ and O₂ are taken as no richer than at 1000 K and 1 bar, and all else is at 0 K. With the Fermi level less than 2.77 eV above the valence-band top its energy is below zero, so it would form until it had pushed the Fermi level back.", "Only the nearest neighbours are listed, so longer bonds may be left out. HSE06 often makes so wide a gap too narrow, by a few tenths of an eV or, in the widest, by over 2 eV, so levels may lie further from one edge or both than is given, and one just inside the true gap may be missed. The edges' error also passes into the formation energies of charged states, and of those with a shallow or localised carrier."], "on_the_method": {"known_error": "Twenty donors' levels were 0.15 eV from measured ones on average, but the seven deeper than 0.1 eV were 0.4 off and the worst 1.4; formation energies were 0.5 eV off for Schottky and Frenkel pairs, nearly all in halides, and a like calculation of neutral oxygen vacancies was 0.8 eV off."}}, "run_times": {"this_property": ["Our DFT code, r²SCAN single point (34 atoms, 24 k-points): 20 s on 4 vCPUs (AMD EPYC).", "Our DFT code, HSE06 single point with band energies (34 atoms, 18 k-points, bands at 3 k-points): 2.5 min on 16 vCPUs (AMD EPYC).", "Our DFT code, r²SCAN single point with band energies (34 atoms, 75 k-points, bands at 4 k-points): 12 s on 16 vCPUs (AMD EPYC).", "Our DFT code, r²SCAN DFPT Γ-point phonons, permittivity and Born charges with their ground state (34 atoms, 24 k-points, further k-points of its own for the field's response): 1.7 min on 16 vCPUs (AMD EPYC).", "pydefect, finite-size charge corrections, 12 runs: 2 to 3 s each on 4 vCPUs, summing to 30 s.", "Its runs, timed or not, include those on the perfect crystal, and any on an element, but not those behind its hull of competing phases."]}}